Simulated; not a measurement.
{"material": "amorphous SiO₂/largely crystalline HfO₂ with an oxide layer of 50% Ce and 50% Po", "family": "dipole layers between amorphous silica and largely crystalline hafnia", "design": {"dopant": "Ce", "codopant": "Po", "share": 50}, "added_cations_1e14_per_cm2": {"Ce": 3.63, "Po": 3.63}, "method": "Learned potentials made this structure. NEP89 quenched the two films, and PET-MAD relaxed them, and then, with every mass set to 25 u, melted the middle of the stack at 5000 K, held it at 3200 K for 4.5 ps, cooled it to 1400 K in 9 ps and then to 100 K, and relaxed it. r²SCAN at 500 eV (PAW, Γ point, dipole correction) then relaxed it for up to 12 steps, towards 0.12 eV/Å. Atoms tagged 0 stayed where the potentials put them, and those tagged 2 moved as one body. The undoped stacks' and crystalline oxides' values were calculated beforehand in the DFT code, with the same PAW files. A threshold shift is the vacuum step of a blank, which is the same stack with a layer of HfO₂, less this stack's.", "check_against_measurements": "This method missed its check: for six elements, differences between mean shifts were 0.32 V off, where 0.25 was allowed and predicting no change gives 0.44. That supports a large change's direction, and not its size. The other quantities are unchecked. No measured shift was compared for Ce. No measured shift was compared for Po.", "limits": "There is no silicon channel, gate metal or fixed charge, and the layer was put at the interface by hand. The potentials have no explicit long-range electrostatics. PET-MAD's energies favour large dipoles more than r²SCAN's do, so it probably exaggerates differences between layers. The slab's free faces can set its gap. The melt's height is fixed by an assumed volume for each oxide, which the added thickness mostly repeats.", "note": "This is one small glass. Its step scatters from glass to glass by 0.6 to 1.2 V, depending on the layer, so only the mean of many is a prediction. A state's shares are as the DFT code divides it among the atoms, and another division would give other shares.", "zero_of_the_shifts": "The blank only adds HfO₂ to HfO₂, which should shift nothing, yet its vacuum step lies 0.26 ± 0.05 V from that of the stack with no layer, for an unknown cause. So the zero of these shifts is unsure by about that much, and those from the blank were mostly more negative than the measured ones.", "threshold_shift_of_all_cells_V": {"mean": -0.741, "standard_error": 0.06, "cells": 122, "mean_from_the_stack_with_no_layer": -0.474}, "r2SCAN": {"vacuum_step_hafnia_less_silica_eV": -0.542, "slab_gap_eV": 1.674, "highest_filled_state_shares": {"Si": 0.0, "O": 0.95, "Hf": 0.04, "Po": 0.0, "Ce": 0.0}, "lowest_empty_state_shares": {"Si": 0.0, "O": 0.04, "Hf": 0.0, "Po": 0.0, "Ce": 0.96}, "threshold_shift_V": -0.854, "largest_force_left_eV_per_angstrom": 0.386, "dopants": {"Ce": {"effective_coordination_number": 5.45, "oxygen_bond_angstrom": 2.266, "share_of_its_oxygens_on_Si": 0.3, "share_of_its_oxygens_on_Hf": 0.75}, "Po": {"effective_coordination_number": 3.7, "oxygen_bond_angstrom": 2.059, "share_of_its_oxygens_on_Si": 0.38, "share_of_its_oxygens_on_Hf": 0.56}}, "Si_O_Si_bridges": 41, "oxygens_on_one_Si": 14, "O_O_bonds": 0}, "structure_from_the_learned_potentials": {"cell_angstrom": [10.5, 10.5, 29.0], "elements": "Si O O Si O O O O O O O O O O Si O O O O Si O Si O Si O O O Si O O Si O Si Si O O O O O Si O O Si Si Si Si Si O O O O O O Si Si O O O Si Si Si Si O O O O O O Si Si O O O O Hf O O Hf Hf O O Hf O O O O O Hf Hf O O Hf Hf O O Hf O O O O O Hf O O O Hf Hf Hf O O Hf O O O Hf O O O O O O O O Hf O Hf Hf Hf Hf O O O O O O O O Hf Hf Hf Hf O O O O Po O O O Ce O O O Po Ce O O Ce O O O O Po O Po O Ce O", "tags": "100111110011010010000000101011011001100100010100000110010011110011111001221221222221111112221121211121212221121212221122112211212111221212221111111111111111111111111111", "positions_angstrom": [[5.993, 5.554, 9.553], [6.033, 1.217, 6.047], [3.886, 8.082, 8.363], [4.835, 8.023, 11.11], [9.526, 1.577, 11.262], [0.787, 7.711, 12.221], [10.419, 0.8, 9.007], [5.856, 4.122, 10.323], [4.447, 2.524, 7.773], [1.002, 2.716, 5.01], [3.609, 9.138, 19.485], [7.003, 1.845, 10.802], [8.086, 0.843, 7.733], [1.554, 8.043, 9.586], [3.244, 1.565, 8.303], [6.092, 9.52, 7.579], [5.766, 3.152, 16.405], [9.304, 9.105, 7.782], [6.905, 5.936, 5.775], [1.547, 9.244, 5.614], [5.449, 5.414, 8.026], [9.769, 4.477, 8.243], [0.288, 3.91, 7.142], [2.596, 6.413, 5.737], [1.584, 0.582, 18.033], [10.462, 9.365, 5.335], [8.298, 10.114, 10.044], [6.982, 0.121, 6.749], [9.2, 8.338, 13.911], [5.13, 6.596, 10.445], [2.14, 1.703, 5.625], [8.992, 6.777, 11.701], [9.909, 7.216, 12.982], [4.805, 9.402, 8.55], [7.857, 9.764, 5.681], [9.273, 3.1, 8.97], [3.282, 7.889, 11.529], [8.753, 5.523, 7.552], [1.642, 5.239, 5.139], [2.286, 0.217, 12.92], [5.622, 3.816, 5.874], [9.032, 7.354, 5.718], [8.516, 5.862, 5.988], [4.613, 10.402, 19.253], [4.952, 2.414, 6.223], [10.226, 2.16, 9.915], [9.152, 8.893, 6.146], [4.192, 6.049, 5.717], [2.104, 0.169, 5.073], [2.278, 7.878, 5.032], [9.487, 4.816, 5.127], [6.417, 3.307, 12.876], [1.755, 9.991, 11.56], [5.515, 5.344, 6.39], [2.284, 7.912, 8.114], [5.192, 9.298, 10.136], [2.138, 6.531, 7.292], [2.01, 1.713, 7.261], [9.081, 10.444, 8.65], [1.781, 8.398, 11.173], [8.77, 5.654, 10.588], [6.908, 3.39, 11.361], [3.814, 0.082, 8.141], [1.738, 9.137, 7.217], [10.058, 5.408, 9.597], [7.819, 0.098, 12.643], [7.497, 6.104, 9.674], [2.997, 1.756, 9.849], [8.137, 0.744, 11.202], [0.465, 4.179, 5.552], [3.65, 2.209, 5.275], [9.702, 2.591, 13.828], [7.274, 10.156, 23.924], [2.026, 3.145, 23.941], [7.137, 8.344, 19.772], [2.027, 10.15, 23.929], [4.47, 6.642, 23.99], [1.755, 8.32, 19.821], [5.899, 3.145, 22.45], [9.714, 3.149, 23.987], [7.274, 3.152, 23.917], [0.654, 10.15, 22.457], [9.716, 6.652, 23.981], [5.093, 5.063, 18.05], [4.644, 4.585, 14.737], [8.276, 4.948, 18.635], [6.493, 7.883, 17.901], [3.931, 3.948, 16.768], [6.526, 4.913, 19.456], [2.026, 6.652, 23.94], [4.47, 3.14, 23.985], [0.656, 3.151, 22.466], [2.039, 4.968, 19.727], [6.393, 3.094, 20.287], [10.039, 4.9, 22.172], [5.863, 1.123, 16.447], [2.063, 8.398, 21.977], [0.978, 10.223, 20.359], [5.946, 10.207, 20.242], [3.884, 1.273, 19.622], [7.311, 8.399, 21.972], [2.254, 0.33, 16.107], [10.037, 8.401, 22.166], [3.784, 1.612, 16.171], [2.066, 4.902, 21.984], [8.569, 8.4, 23.554], [3.318, 1.392, 23.562], [7.686, 1.391, 19.78], [0.906, 3.115, 10.448], [7.312, 4.908, 21.968], [1.947, 1.475, 19.814], [4.469, 10.142, 23.988], [5.978, 6.667, 20.344], [9.716, 10.15, 23.98], [8.566, 1.4, 23.551], [7.309, 1.401, 21.966], [1.857, 4.21, 12.911], [9.501, 1.647, 18.965], [10.038, 1.403, 22.167], [4.783, 1.393, 22.166], [2.827, 9.013, 16.469], [6.087, 10.034, 14.952], [4.788, 4.896, 22.175], [3.318, 8.392, 23.563], [2.804, 3.544, 18.467], [9.661, 6.456, 18.529], [8.566, 4.9, 23.554], [9.925, 10.3, 18.042], [5.9, 10.146, 22.455], [1.046, 3.196, 20.363], [9.058, 7.02, 16.76], [3.549, 9.966, 13.64], [2.062, 1.405, 21.978], [4.786, 8.394, 22.172], [8.3, 4.257, 11.309], [7.276, 6.651, 23.933], [8.403, 9.946, 19.406], [0.657, 6.651, 22.463], [5.905, 6.646, 22.46], [3.321, 4.893, 23.568], [0.402, 4.084, 14.256], [0.306, 8.451, 18.416], [2.937, 6.711, 19.097], [6.828, 1.449, 18.099], [1.251, 0.279, 14.172], [2.745, 3.281, 11.292], [3.112, 5.949, 16.31], [0.063, 1.088, 16.294], [8.67, 7.258, 19.971], [7.237, 3.897, 14.863], [5.661, 8.385, 12.483], [5.217, 7.428, 15.465], [0.757, 6.582, 20.354], [0.216, 3.207, 17.337], [9.297, 0.592, 14.553], [5.016, 10.165, 17.708], [0.673, 5.13, 18.237], [7.664, 7.884, 15.65], [9.51, 4.08, 16.0], [2.856, 1.698, 12.549], [7.519, 1.692, 15.25], [8.75, 9.812, 16.452], [3.838, 6.366, 14.457], [1.658, 3.568, 15.839], [5.563, 10.393, 13.073], [10.284, 5.897, 13.843], [4.287, 7.697, 17.535], [7.375, 5.881, 14.727]]}, "structure_after_r2SCAN": {"cell_angstrom": [10.5, 10.5, 29.0], "elements": "Si O O Si O O O O O O O O O O Si O O O O Si O Si O Si O O O Si O O Si O Si Si O O O O O Si O O Si Si Si Si Si O O O O O O Si Si O O O Si Si Si Si O O O O O O Si Si O O O O Hf O O Hf Hf O O Hf O O O O O Hf Hf O O Hf Hf O O Hf O O O O O Hf O O O Hf Hf Hf O O Hf O O O Hf O O O O O O O O Hf O Hf Hf Hf Hf O O O O O O O O Hf Hf Hf Hf O O O O Po O O O Ce O O O Po Ce O O Ce O O O O Po O Po O Ce O", "tags": "100111110011010010000000101011011001100100010100000110010011110011111001221221222221111112221121211121212221121212221122112211212111221212221111111111111111111111111111", "positions_angstrom": [[5.975, 5.537, 9.551], [6.033, 1.217, 6.047], [3.886, 8.082, 8.363], [4.822, 8.008, 11.09], [9.485, 1.563, 11.216], [0.779, 7.647, 12.203], [10.415, 0.798, 8.98], [5.805, 4.104, 10.295], [4.447, 2.524, 7.773], [1.002, 2.716, 5.01], [3.457, 9.135, 19.348], [6.972, 1.825, 10.71], [8.086, 0.843, 7.733], [1.53, 8.002, 9.567], [3.244, 1.565, 8.303], [6.092, 9.52, 7.579], [5.595, 3.115, 16.284], [9.304, 9.105, 7.782], [6.905, 5.936, 5.775], [1.547, 9.244, 5.614], [5.449, 5.414, 8.026], [9.769, 4.477, 8.243], [0.288, 3.91, 7.142], [2.596, 6.413, 5.737], [1.44, 0.616, 17.928], [10.462, 9.365, 5.335], [8.291, 10.084, 10.017], [6.982, 0.121, 6.749], [9.176, 8.366, 13.84], [5.114, 6.583, 10.434], [2.14, 1.703, 5.625], [8.959, 6.738, 11.702], [9.882, 7.198, 12.972], [4.805, 9.402, 8.55], [7.857, 9.764, 5.681], [9.238, 3.097, 8.939], [3.264, 7.882, 11.495], [8.753, 5.523, 7.552], [1.642, 5.239, 5.139], [2.233, 0.173, 12.865], [5.622, 3.816, 5.874], [9.032, 7.354, 5.718], [8.516, 5.862, 5.988], [4.473, 10.381, 19.092], [4.952, 2.414, 6.223], [10.198, 2.157, 9.881], [9.152, 8.893, 6.146], [4.192, 6.049, 5.717], [2.104, 0.169, 5.073], [2.278, 7.878, 5.032], [9.487, 4.816, 5.127], [6.306, 3.216, 12.807], [1.684, 9.958, 11.502], [5.515, 5.344, 6.39], [2.284, 7.912, 8.114], [5.183, 9.298, 10.134], [2.138, 6.531, 7.292], [2.01, 1.713, 7.261], [9.08, 10.44, 8.641], [1.749, 8.361, 11.15], [8.74, 5.612, 10.596], [6.846, 3.349, 11.316], [3.814, 0.082, 8.141], [1.738, 9.137, 7.217], [10.041, 5.381, 9.615], [7.729, 0.08, 12.573], [7.482, 6.07, 9.671], [3.018, 1.766, 9.848], [8.096, 0.732, 11.149], [0.465, 4.179, 5.552], [3.65, 2.209, 5.275], [9.645, 2.511, 13.743], [7.087, 10.2, 23.756], [1.839, 3.189, 23.773], [7.018, 8.371, 19.635], [1.839, 10.194, 23.761], [4.282, 6.686, 23.822], [1.594, 8.354, 19.676], [5.711, 3.189, 22.282], [9.526, 3.193, 23.819], [7.086, 3.196, 23.749], [0.466, 10.194, 22.289], [9.528, 6.696, 23.813], [4.933, 5.086, 17.882], [4.436, 4.554, 14.599], [8.113, 4.955, 18.475], [6.408, 7.863, 17.743], [3.749, 3.891, 16.634], [6.368, 4.962, 19.308], [1.839, 6.696, 23.772], [4.282, 3.184, 23.817], [0.468, 3.196, 22.298], [1.871, 4.982, 19.596], [6.235, 3.142, 20.113], [9.852, 4.944, 22.004], [5.726, 1.083, 16.326], [1.875, 8.442, 21.81], [0.814, 10.263, 20.187], [5.79, 10.211, 20.089], [3.77, 1.266, 19.445], [7.123, 8.444, 21.804], [2.117, 0.273, 16.032], [9.85, 8.445, 21.998], [3.644, 1.551, 16.059], [1.878, 4.946, 21.816], [8.381, 8.444, 23.386], [3.131, 1.437, 23.395], [7.524, 1.444, 19.642], [0.898, 3.101, 10.374], [7.125, 4.952, 21.8], [1.849, 1.524, 19.683], [4.282, 10.186, 23.82], [5.789, 6.731, 20.159], [9.528, 10.194, 23.812], [8.378, 1.444, 23.383], [7.122, 1.445, 21.798], [1.734, 4.19, 12.853], [9.307, 1.722, 18.735], [9.85, 1.447, 21.999], [4.595, 1.437, 21.998], [2.677, 8.958, 16.393], [5.997, 9.945, 14.873], [4.6, 4.94, 22.007], [3.131, 8.436, 23.395], [2.662, 3.515, 18.381], [9.522, 6.448, 18.405], [8.378, 4.944, 23.387], [9.777, 10.299, 17.939], [5.713, 10.19, 22.287], [0.851, 3.215, 20.194], [8.974, 6.986, 16.616], [3.507, 9.897, 13.526], [1.875, 1.449, 21.81], [4.599, 8.438, 22.004], [8.241, 4.219, 11.308], [7.088, 6.695, 23.766], [8.273, 9.998, 19.312], [0.469, 6.695, 22.295], [5.717, 6.69, 22.292], [3.134, 4.937, 23.4], [0.29, 4.029, 14.218], [0.143, 8.461, 18.273], [2.778, 6.712, 18.985], [6.642, 1.431, 17.982], [1.178, 0.207, 14.094], [2.686, 3.256, 11.302], [2.897, 5.895, 16.219], [-0.05, 1.033, 16.193], [8.521, 7.258, 19.84], [7.091, 3.859, 14.804], [5.652, 8.375, 12.456], [5.037, 7.352, 15.365], [0.584, 6.606, 20.18], [0.062, 3.146, 17.268], [9.186, 0.512, 14.478], [4.891, 10.1, 17.56], [0.492, 5.068, 18.12], [7.506, 7.803, 15.54], [9.357, 3.978, 15.914], [2.814, 1.657, 12.525], [7.357, 1.646, 15.119], [8.597, 9.795, 16.355], [3.597, 6.326, 14.412], [1.555, 3.495, 15.758], [5.501, 10.343, 13.019], [10.24, 5.89, 13.852], [4.172, 7.624, 17.46], [7.254, 5.862, 14.583]]}, "run_times": ["melt and quench of 2 cells with the learned potential PET-MAD, 64 runs (168 atoms): 2,161 to 6,933 s each on 4 vCPUs (AMD EPYC, Intel Xeon).", "r²SCAN relaxation, 127 runs (168 atoms): 713 to 6,654 s each on 16 vCPUs (AMD EPYC, Intel Xeon).", "HSE06 single point, 4 runs (168 atoms): 959 to 1,657 s each on 16 vCPUs (AMD EPYC, Intel Xeon).", "r²SCAN relaxation, with no result as it passed its time limit: 21,604 s on 16 vCPUs (Intel Xeon)."]}